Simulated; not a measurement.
{"formula": "Hf2MnRu", "space_group": "P4/mmm", "property": "magnetic ground state among collinear orders", "method": {"name": "r²SCAN", "program": "our DFT code", "known_error": "On metals of V to Ni other than oxides and halides in our tests, it told rightly whether a magnet has a net moment or is an antiferromagnet in 82 of 96, made strong magnets' net moments 14% too large on average, and gave moments to 13 of 22 that have no magnetic order. Its competing phases and elements may have used any of our builds. Put on one zero, their energies agreed within 0.13 meV per atom in nine of ten, but about one magnetic run in fifty ended in another state."}, "notes": ["The moments are spins alone, and a site's is that within a sphere whose radius is about 0.4 of its atom's shortest bond.", "The values with spin–orbit coupling rest on a further run, with no atom moved and the spins started along c. All the others leave it out.", "Plain r²SCAN's moments in the antiferromagnetic metals that we tested were about right where the measured ones are large, but 1 to 2 μB too high where those are about 2 μB or less. Plain r²SCAN also gives moments, small or large, to many metals that have no magnetic order."], "caution": "Some of these results are doubtful; see the notes after them.", "values": {"magnetic_order": "antiferromagnetic", "kind_of_order_is_decided_in_this_method": true, "net_moment_μB_per_formula_unit": 0.0, "site_moments_μB": {"Mn": [2.81, -2.81]}, "with_spin_orbit": {"sizes_of_spin_moments_μB": {"Mn": 2.83}}, "without_it_on_the_same_k_points": {"sizes_of_spin_moments_μB": {"Mn": 2.8}}, "list_of_orders": [{"order": "the ground state's order (spins opposed in none of the Mn–Mn pairs at 3.18 Å and all at 4.53 Å)", "energy_meV_per_magnetic_atom": -19.7}, {"order": "parallel spins (1.1 μB on Mn)", "energy_meV_per_magnetic_atom": 0}, {"order": "spins opposed in none of the Mn–Mn pairs at 3.18 Å and half at 4.53 Å (1.2 μB on Mn)", "energy_meV_per_magnetic_atom": 17.5}, {"order": "spins opposed in half of the Mn–Mn pairs at 3.18 Å and none at 4.53 Å (0.9 μB on Mn)", "energy_meV_per_magnetic_atom": 42}, {"order": "spins opposed in all of the Mn–Mn pairs at 3.18 Å and half at 4.53 Å (0.9 μB on Mn)", "energy_meV_per_magnetic_atom": 56}]}, "structure": {"cell": {"a": 4.601, "c": 3.189}, "sites": [["Hf", "2e", 0, 0.5, 0.5], ["Mn", "1a", 0, 0, 0], ["Ru", "1c", 0.5, 0.5, 0]], "relaxed_in": "r²SCAN", "starting_structure": "a calculated one from the Alexandria database"}, "ground_state": {"method": "r²SCAN", "program": "our DFT code", "energy_above_hull_meV_per_atom": 85}, "repeats": [{"of": "relaxation and ground state", "report": ["VASP relaxed Hf₂MnRu again in r²SCAN, from our DFT code's structure but with its own starting spins, with VASP's own PAW files and energies of the elements. Our DFT code's values are in brackets.", "It has space group P4/mmm, with a = 4.594 Å (4.601 Å), c = 3.186 Å (3.189 Å).", "Formation energy: −0.431 eV per atom (−0.419).", "Volume: 16.81 Å³ per atom (16.88).", "Gap: 0.00 eV (0.00).", "Net moment: 0.00 μB per formula unit (0.00).", "Largest site moment: 2.80 μB (2.81).", "Magnetism: antiferromagnetic, with no net moment. Spins are parallel out to 3.19 Å, and opposed in all of the Mn–Mn pairs at 4.59 Å and in all at 5.59 Å. The spins form alternating (110) layers, 3.2 Å apart. The moments within atomic spheres, whose radii are about 0.4 of each atom's shortest bond and so grow with it, are Mn ±2.80 μB.", "This is the lowest state found from 15 collinear starts. On the structure relaxed from parallel spins, rougher runs with fewer k-points give the states these energies in meV per Mn, by the share of Mn–Mn pairs that are opposed: this order (none at 3.18 Å and all at 4.53 Å), −14.5; parallel (1.2 μB on Mn), 0; none at 3.18 Å and half at 4.53 Å (1.2 μB on Mn), +21; half at 3.18 Å and half at 4.53 Å (1.1 μB on Mn), +46; all at 3.18 Å and half at 4.53 Å (1.0 μB on Mn), +62. With each relaxed and with the full k-points, this state lies 45 meV per Mn below parallel spins. The list leaves out further states, from +46 up.", "This order ends lower than in the list, after a relaxation that strains the crystal by up to 1.4%."], "run_times": {"this_calculation": ["VASP, r²SCAN single point, 14 runs (light settings): from 82 s (4 atoms, 72 k-points, spin-polarised) to 81 min (8 atoms, 256 k-points, spin-polarised) on 4 vCPUs, summing to 3.0 h.", "VASP, r²SCAN single point, 4 runs (spin-polarised): from 26 min to 1.8 h (both of those: 16 atoms, 128 k-points, light settings) on 16 vCPUs, summing to 3.2 h.", "The learned potential PET-OMat, finite-difference Hessian to precondition DFT's relaxation, 10 runs: from 7 s to 11 s (both of those: 8 atoms) on 4 vCPUs, summing to 88 s.", "VASP, r²SCAN relaxation, 10 runs (spin-polarised): from 2.9 min (4 atoms, 300 k-points, 3 steps) to 44 min (8 atoms, 350 k-points, 3 steps) on 16 vCPUs, summing to 2.3 h.", "VASP, r²SCAN single point with band energies (8 atoms, 350 k-points, bands at 109 k-points, spin-polarised): 36 min on 16 vCPUs (AMD EPYC).", "Together these used 111 vCPU-hours."]}}], "notes_on_the_results": {"notes": ["By their coarse meshes of k-points, the list's energies can be several meV off.", "Spins are parallel out to 3.19 Å, and opposed in all of the Mn–Mn pairs at 4.60 Å and in all at 5.60 Å. The spins form alternating (110) layers, 3.3 Å apart.", "This is the lowest state found from 15 collinear starts. The list's distances and energies, per Mn, are from rougher runs with fewer k-points, on the structure relaxed from parallel spins. With the two compared states relaxed and with the full k-points, this state lies 55 meV per Mn below parallel spins. The list leaves out further states, from +48 up.", "This order ends lower than in the list, after a relaxation that strains the crystal by up to 1.5%."]}}